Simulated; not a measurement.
{"formula": "Sc6Sn2B", "space_group": "Fm-3m", "property": "optical response and colour of a metal", "method": {"name": "r²SCAN", "program": "dft", "known_error": "In our tests on 21 metals, its reflectance near 633 nm missed the measured one by 4 percentage points in the median, but by 19 to 28 in copper, TiN and AuAl₂, and in an earlier test by 38 in VN."}, "notes": ["The spectrum is that of independent particles, without local fields or spin–orbit coupling. The free electrons' damping isn't calculated, but taken as 0.1 eV. The transitions between bands are smeared by 0.1 eV, and their lifetimes, which would smooth peaks and dips, are left out.", "A reflectance is a flat surface's at normal incidence, and the colour is that of its mirror reflection in daylight. They and ε are means over polarisations. The film is free-standing and has that mean ε, and the sunlight is AM1.5G. The sphere is far smaller than the wavelength, and a value for a range is a mean over photon energy.", "These are the figures of the magnetic order that is given, and can change much with that order. The plasma energy and colour can be far off if the moments are false.", "The lowest plasmon is taken as the first energy at which ε₁ rises through zero with an ε₂ under 2, or under 5 if that zero is sharp. The strongest peak of energy loss can lie far higher. Over 8 eV ε₁ often grazes zero, so the plasmon can be many eV wide, and another zero could have counted. Its energy hasn't been tested against measurement."], "caution": "The crystal's structure or ground state is in some doubt; see the notes after the results.", "values": {"unscreened_plasma_energy_of_free_electrons_eV": 2.6, "lowest_plasmon_eV": 14.46, "interband_onset_eV": null, "reflectance_percent": {"450 nm": 45, "550 nm": 49, "633 nm": 48, "650 nm": 49}, "permittivity_at_633_nm": {"ε1": 6.6, "ε2": 19}, "interband_ε2": {"0.5 eV": 40, "0.75 eV": 23, "1 eV": 7.7, "1.25 eV": 7.6, "1.5 eV": 14, "2 eV": 18, "3 eV": 12, "5 eV": 11}, "colour_CIELAB": {"L*": 75, "a*": -1, "b*": 3, "C*": 3}, "sunlight_absorbed_by_an_opaque_piece_percent": 53, "daylight_through_a_10_nm_film_percent": 26, "absorption_of_a_small_sphere_in_water_um2_per_um3": {"400 to 700 nm": 15, "700 to 1350 nm": 5.4}, "mean_interband_ε2_from_800_to_2500_nm": 16}, "structure": {"cell": {"a": 9.167}, "sites": [["Sc", "24e", 0.2493, 0, 0], ["Sn", "8c", 0.25, 0.25, 0.25], ["B", "4a", 0, 0, 0]], "relaxed_in": "r²SCAN", "starting_structure": "a calculated one from the Alexandria database"}, "ground_state": {"method": "r²SCAN", "program": "dft", "energy_above_hull_meV_per_atom": 15, "magnetic_order": "ferromagnetic"}, "notes_on_the_results": {"notes": ["The mean ε₁ first rises through zero at 0.97 eV, but with an ε₂ of 8.6 that is too damped to count as a plasmon. The lowest zero that is sharp, or has little loss, is the plasmon at 14.46 eV.", "Up to 8 eV, the mean ε₂ of the transitions between bands has local peaks of 21 at 1.8 eV and 4.5 at 7.2 eV. It is already over 1 at 0.3 eV, the lowest energy that is looked at, so no onset is given. A clear window, in which it stays under 1 just above the plasmon, is looked for only where the plasmon lies under 5 eV.", "Between 0.5 and 5 eV, a small sphere of it in water absorbs with its most prominent peak at 0.94 eV, where its cross-section for each volume is 11 μm² per μm³ and ε is −1.8 + 9.0i. By 5 eV that cross-section has risen further, to 49. The sphere's plasmon needs ε₁ near −3.5 and a small ε₂.", "The remaining notes are on the crystal's structure and ground state.", "DFT often gives a metal weak moments that the real one lacks, so this one's may not be real."]}, "run_times": {"this_property": ["r²SCAN single point with independent-particle optics (9 atoms, 8×8×8 k-mesh, 85 empty bands, k·p interpolation between the k-points, spin-polarised): 16 min on 4 vCPUs (AMD EPYC)."]}}